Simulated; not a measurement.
{"formula": "NaSH·H2O", "space_group": "C2/m", "property": "refractive index and optical absorption", "method": {"name": "r²SCAN+rVV10 by independent particles, moved to HSE06's gap, without excitons, local fields, phonons or spin–orbit coupling", "program": "dft", "known_error": "In our tests on 54 crystals with direct gaps over 1.2 eV, it missed the refractive index measured below the gap by 3% on average, while Abbe numbers were about a quarter too high, and absorption near the edge was often only half the measured."}, "notes": ["Local fields would lower the index and the absorption most for light polarised perpendicular to its chains.", "The remaining notes are on the crystal's structure and ground state.", "The gap in r²SCAN+rVV10 is typically 20 to 30% too narrow, by our tests."], "structure": {"cell": {"a": 9.099, "b": 9.929, "c": 3.915, "beta": 101.89}, "sites": [["Na", "4g", 0, 0.1825, 0], ["O", "4h", 0, 0.3058, 0.5], ["H", "4i", 0.2843, 0, 0.8486], ["H", "8j", 0.0854, 0.3669, 0.5874], ["S", "4i", 0.237, 0, 0.1526]], "relaxed_in": "r²SCAN+rVV10", "starting_structure": "a calculated one, made by putting other elements into a structure from the Materials Project or the Crystallography Open Database and relaxing it with the learned potential PET-OMat"}, "values": {"refractive_index_at_long_wavelengths": 1.6, "electronic_permittivity": 2.55, "refractive_index_at_589_nm": 1.63, "refractive_index_at_589_nm_by_polarisation": {"at 38° from c": 1.6, "along b": 1.62, "at 50° from a": 1.66}, "birefringence_at_long_wavelengths": 0.056, "birefringence_at_589_nm": 0.063, "abbe_number": 31, "onset_of_direct_absorption_at_1_per_μm_eV": 4.86, "onset_above_band_gap_eV": 0.08, "onset_of_direct_absorption_at_10_per_μm_eV": 5.79, "direct_absorption_at_589_nm_per_μm": 0, "efficiency_of_an_ideal_solar_cell_0.5_μm_thick_by_direct_absorption_percent": 0.0}, "ground_state": {"method": "r²SCAN+rVV10", "program": "dft", "energy_above_hull_meV_per_atom": 9, "magnetic_order": "none"}, "notes_on_the_results": {"notes": ["Every transition is moved up by 0.77 eV, which makes the least direct gap 4.82 eV, as in HSE06. The band gap in HSE06 is 4.78 eV, and without phonons nothing is absorbed between the two.", "The transition across r²SCAN+rVV10's least direct gap, at Γ, is allowed: its Kane energy 2|p|²/m is 2.05 eV, as a mean over polarisations.", "Some polarisation reaches 1 per μm at 4.82 eV, and at 5.71 eV all of them do, a spread of 0.89 eV. The first polarisation lies at 39° from a and the last at 27° from c, 90° apart.", "Up to 12 eV, the mean ε₂, smoothed by 0.1 eV, has peaks of 3.0 at 7.3 eV, 3.5 at 7.8 eV, 3.0 at 9.8 eV and 3.6 at 10.7 eV.", "The onsets share the error of HSE06's gap. In our tests on crystals other than halides to which it gave 4 to 6 eV, HSE06 missed 14 measured band gaps by 0.4 eV on average, nearly always too narrow, and 28 edges of absorption by as much, either way."]}, "run_times": {"this_property": ["HSE06 single point with band energies (12 atoms, 36 k-points, bands at 5 k-points): 10 s on 16 vCPUs (Intel Xeon).", "r²SCAN+rVV10 single point with independent-particle optics (12 atoms, 105 k-points, 62 bands, k·p interpolation between the k-points): 31 s on 4 vCPUs (Intel Xeon).", "r²SCAN+rVV10 single point with independent-particle optics (12 atoms, 105 k-points, 1 k-point for the optics, 22 empty bands): 16 s on 4 vCPUs (Intel Xeon).", "Together these used 5.8 vCPU-minutes."]}}